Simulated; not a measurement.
{"formula": "Sr2Zn3Ga4Al", "space_group": "P-4m2", "property": "relaxed structure and formation energy", "method": {"name": "r²SCAN", "program": "dft", "known_error": "On alloys and other crystals with few anions or none in our tests, it missed measured formation enthalpies by 0.05 eV per atom and volumes by 1.5% on average. Its competing phases and elements may have used any of our builds. Put on one zero, their energies agreed within 0.13 meV per atom in nine of ten, but about one magnetic run in fifty ended in another state."}, "notes": ["A learned potential took the relaxation's first steps, and DFT finished it. No distortion of lower symmetry was looked for, except any that an order of spins or orbitals brings, so the crystal may be unstable against one.", "The hull is built from a list of measured and predicted phases of these elements, in the same method. Most of those were relaxed by a learned potential and then loosely by DFT, which in a few left the potential's cell as it was.", "The states at the Fermi level are averaged over about 0.1 eV.", "A label such as Zn1 counts that element's sites, in the structure's order.", "Our list of phases has no other structure of this formula, so none was compared."], "values": {"formation_energy_eV_per_atom": -0.421, "energy_above_hull_meV_per_atom": 11, "cohesive_energy_eV_per_atom": 2.72, "band_gap_eV": 0.0, "states_at_fermi_level_per_eV_per_atom": 0.3, "unenhanced_sommerfeld_coefficient_mJ_per_K2_per_mol_of_atoms": 0.72, "density_g_per_cm3": 5.54, "volume_Å3_per_atom": 20.29, "magnetic_order": "none", "dimensions_of_bonding": 3, "is_polar": false, "nearest_neighbours_Å": {"Zn–Ga": 2.54, "Ga–Al": 2.62, "Sr–Zn": 3.28}, "neighbours": {"Sr": "6 Zn (4 at 3.28 and 2 at 3.53 Å), 8 Ga (4 at 3.29 and 4 at 3.47 Å) and 2 Al at 3.53 Å", "Zn1": "4 Ga at 2.62 Å, 4 Al at 3.03 Å and 4 Sr at 3.53 Å [distorted cuboctahedron]", "Zn2": "5 Ga (1 at 2.54 and 4 at 2.60 Å) and 4 Sr at 3.28 Å", "Ga1 and Ga2": "4 Zn at 2.60 Å, 4 Ga at 3.03 Å and 4 Sr at 3.47 Å [distorted cuboctahedron]", "Ga3": "3 Zn (1 at 2.54 and 2 at 2.62 Å), 2 Al at 2.62 Å and 4 Sr at 3.29 Å", "Al": "4 Ga at 2.62 Å, 4 Zn at 3.03 Å and 4 Sr at 3.53 Å [distorted cuboctahedron]"}, "lowest_mixture_of_other_formulas": [{"formula": "SrZn2Ga2", "space_group": "I4/mmm", "share_of_atoms": 0.5, "formation_energy_eV_per_atom": -0.419, "structure_is_by_analogy": true}, {"formula": "SrZnGa2Al", "space_group": "I-4m2", "share_of_atoms": 0.5, "formation_energy_eV_per_atom": -0.446, "structure_is_from": "OQMD"}], "energy_above_that_mixture_meV_per_atom": 11}, "structure": {"cell": {"a": 4.285, "c": 11.049}, "sites": [["Sr", "2g", 0, 0.5, 0.2534], ["Zn", "1a", 0, 0, 0], ["Zn", "2g", 0, 0.5, 0.6331], ["Ga", "1c", 0.5, 0.5, 0.5], ["Ga", "1d", 0, 0, 0.5], ["Ga", "2g", 0, 0.5, 0.8629], ["Al", "1b", 0.5, 0.5, 0]], "relaxed_in": "r²SCAN", "before_relaxation": {"source": "a calculated one from the Alexandria database", "space_group": "P-4m2", "cell": {"a": 4.362, "c": 11.019}, "sites": [["Sr", "2g", 0, 0.5, 0.2504], ["Zn", "1a", 0, 0, 0], ["Zn", "2g", 0, 0.5, 0.6341], ["Ga", "1c", 0.5, 0.5, 0.5], ["Ga", "1d", 0, 0, 0.5], ["Ga", "2g", 0, 0.5, 0.8643], ["Al", "1b", 0.5, 0.5, 0]]}}, "notes_on_the_results": {"notes": ["The formation energy is relative to fcc Sr (ferromagnetic in r²SCAN, unlike the real metal; the moments lower that metal by about 8 meV per Sr atom), hcp Zn, α-Ga and fcc Al.", "No lower state came from starting with parallel spins."]}, "run_times": {"relaxation_and_ground_state": ["The learned potential PET-MAD, first guess at the structure, which DFT may not use (10 atoms): 12 s on 4 vCPUs (Intel Xeon).", "r²SCAN single point, 5 runs (10 atoms): from 11 s (192 k-points, light settings) to 23 s (432 k-points) on 4 vCPUs (AMD EPYC), summing to 88 s.", "r²SCAN relaxation (10 atoms, 196 k-points, 5 steps): 10 s on 16 vCPUs (AMD EPYC).", "r²SCAN single point with band energies (10 atoms, 256 k-points, bands at 121 k-points): 14 s on 16 vCPUs (AMD EPYC).", "Together these used 13 vCPU-minutes."]}}